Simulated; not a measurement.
{"formula": "Sc6Rh5", "space_group": "Immm", "property": "Bader charges", "method": {"name": "r²SCAN, with Bader's analysis of the density", "program": "our DFT code", "known_error": "In our tests on over 100 crystals, our DFT code's and VASP's mean charges of an element differed by 0.01 e in the median, and by about 0.3 e at most, in perchlorates, where our DFT code's match a calculation with all the electrons."}, "notes": ["Sites are numbered by element in the order of the structure's list, and are given only where an element's atoms differ by 0.05 e or more.", "A Bader charge is not an oxidation state: in a salt it's usually smaller, and in an alloy it also counts how the atoms share the space.", "Our own script averages the atoms' charges, and gives any maximum of the density on a bond between two like atoms of a non-metal or metalloid to those atoms.", "Electrons between the atoms, as in an electride, count as an atom's unless the density has a maximum there."], "structure": {"cell": {"a": 4.543, "b": 6.318, "c": 13.675}, "sites": [["Sc", "4g", 0, 0.2549, 0], ["Sc", "8l", 0, 0.2464, 0.3348], ["Rh", "2b", 0, 0.5, 0.5], ["Rh", "4i", 0, 0, 0.1642], ["Rh", "4j", 0.5, 0, 0.329]], "relaxed_in": "r²SCAN", "starting_structure": "a calculated one from the Alexandria database"}, "values": {"mean_charges_e": {"Sc": 1.52, "Rh": -1.82}, "charges_of_unlike_sites_e": {"Rh1": -1.97, "Rh2": -1.55, "Rh3": -2.03}, "mean_basin_volumes_Å3": {"Sc": 11.1, "Rh": 25.9}}, "ground_state": {"method": "r²SCAN", "program": "our DFT code", "energy_above_hull_meV_per_atom": 30, "magnetic_order": "none"}, "run_times": {"this_property": ["Our DFT code, r²SCAN single point with Bader charges (11 atoms, 480 k-points): 36 s on 4 vCPUs (AMD EPYC)."]}}